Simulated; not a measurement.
{"series": "X–H → bare X + H on a nearby anion (X is the site's own atom), at the dangling bond that H114 leaves in a stack of HfO₂/SiO₂ on Si(001), and in stacks of the same bonding, by the channel's share of Ge", "what_changes": "the channel's share of Ge", "about": "These values are gathered from the members' own records, and the series may have further members that aren't given here. A pair of members is compared in the methods that have both. The methods disagree on it if two put it in opposite orders, each by more than any stated margin, and it's otherwise too close to tell if one is within that margin. Signs are counted likewise. A percentage is null where the mean size is within the margin. Agreement between methods doesn't show that they're right.", "quantities": [{"quantity": "the barrier from the start, in eV", "methods_and_checks": ["Plane-wave PAW DFT, with waves that fade out about a cutoff of 510 eV and end at 561, the one k-point (¼, ¼, ¼) and 0.01 eV of Gaussian smearing. A learned potential proposed each route, and r²SCAN and HSE06 each relaxed its ends and its elastic band, unless a member's note says otherwise. The other hybrids are single points on HSE06's path, and the other functionals on r²SCAN's. Each member has its own lowest route, so the partner atoms can differ, as well as what the series changes. A route has a start and an end. Each is this route's own local minimum, with the reactants or the products side by side, and their lowest form can lie well under it. Against 10 measured activation energies of H₂'s reaction with dangling bonds and of the H's loss, with zero-point terms, HSE06 was 0.35 eV off on average (16% of their size). That missed our marks, but beat predicting no change between like cases. The others' mean misses were: HISS 0.36 eV (17%), r²SCAN 0.39 eV (18%). At the Si and Ge of a channel, its barriers counted from H₂ in the gas were on average 0.33 eV too low (21%), and its energies to free an H atom 0.48 eV too high (18%). Some of the measured barriers count from H₂ dissolved in the oxide, which could move that first error by 0.1 eV (6%) either way. Those are all in Si, SiGe, SiC or SiO₂, and no other material's, passivant's or step's energy was checked."], "members": [{"member": "0%: a dangling bond on Si, backed by two Si and one O, with Si", "note": "In r²SCAN the end lies under 0.03 eV below the top, and so is hardly a minimum. In r²SCAN another route's end, with the products placed otherwise, lies 0.60 eV under this one's, so the barrier from there is that much higher.", "HSE06": 2.64, "HISS": 2.93, "r²SCAN": 2.64, "RPBE": 2.34}, {"member": "25%: a dangling bond on Si, backed by two Ge and one O, with Si₀.₇₅Ge₀.₂₅", "note": "In r²SCAN the end lies under 0.03 eV below the top, and so is hardly a minimum. In r²SCAN another route's end, with the products placed otherwise, lies 0.62 eV under this one's, so the barrier from there is that much higher.", "HSE06": 2.6, "HISS": 2.9, "r²SCAN": 2.6, "RPBE": 2.29}], "agreement": {"margin": 0.05, "all methods": {"on_each_member's_sign": {"agree": 2, "disagree": 0}, "on_each_pair's_order": {"agree": 0, "disagree": 0, "too_close_to_tell": 1}}, "HISS against HSE06": {"on_each_member's_sign": {"agree": 2, "disagree": 0}, "on_each_pair's_order": {"agree": 0, "disagree": 0, "too_close_to_tell": 1}, "mean_difference": 0.295, "mean_absolute_difference_as_percent_of_the_mean_size": 11.3, "mean_absolute_difference_in_changes_between_members_as_percent_of_their_mean_size": null}, "r²SCAN against HSE06": {"on_each_member's_sign": {"agree": 2, "disagree": 0}, "on_each_pair's_order": {"agree": 0, "disagree": 0, "too_close_to_tell": 1}, "mean_difference": 0.0, "mean_absolute_difference_as_percent_of_the_mean_size": 0.0, "mean_absolute_difference_in_changes_between_members_as_percent_of_their_mean_size": null}, "RPBE against HSE06": {"on_each_member's_sign": {"agree": 2, "disagree": 0}, "on_each_pair's_order": {"agree": 0, "disagree": 0, "too_close_to_tell": 1}, "mean_difference": -0.305, "mean_absolute_difference_as_percent_of_the_mean_size": 11.6, "mean_absolute_difference_in_changes_between_members_as_percent_of_their_mean_size": null}}}, {"quantity": "the reverse barrier, in eV", "methods_and_checks": ["Plane-wave PAW DFT, with waves that fade out about a cutoff of 510 eV and end at 561, the one k-point (¼, ¼, ¼) and 0.01 eV of Gaussian smearing. A learned potential proposed each route, and r²SCAN and HSE06 each relaxed its ends and its elastic band, unless a member's note says otherwise. The other hybrids are single points on HSE06's path, and the other functionals on r²SCAN's. Each member has its own lowest route, so the partner atoms can differ, as well as what the series changes. A route has a start and an end. Each is this route's own local minimum, with the reactants or the products side by side, and their lowest form can lie well under it. Against 10 measured activation energies of H₂'s reaction with dangling bonds and of the H's loss, with zero-point terms, HSE06 was 0.35 eV off on average (16% of their size). That missed our marks, but beat predicting no change between like cases. The others' mean misses were: HISS 0.36 eV (17%), r²SCAN 0.39 eV (18%). At the Si and Ge of a channel, its barriers counted from H₂ in the gas were on average 0.33 eV too low (21%), and its energies to free an H atom 0.48 eV too high (18%). Some of the measured barriers count from H₂ dissolved in the oxide, which could move that first error by 0.1 eV (6%) either way. Those are all in Si, SiGe, SiC or SiO₂, and no other material's, passivant's or step's energy was checked."], "members": [{"member": "0%: a dangling bond on Si, backed by two Si and one O, with Si", "note": "In r²SCAN the end lies under 0.03 eV below the top, and so is hardly a minimum. In r²SCAN another route's end, with the products placed otherwise, lies 0.60 eV under this one's, so the barrier from there is that much higher.", "HSE06": 0.05, "HISS": 0.09, "r²SCAN": 0.01, "RPBE": 0.0}, {"member": "25%: a dangling bond on Si, backed by two Ge and one O, with Si₀.₇₅Ge₀.₂₅", "note": "In r²SCAN the end lies under 0.03 eV below the top, and so is hardly a minimum. In r²SCAN another route's end, with the products placed otherwise, lies 0.62 eV under this one's, so the barrier from there is that much higher.", "HSE06": 0.05, "HISS": 0.1, "r²SCAN": 0.01, "RPBE": 0.0}], "agreement": {"margin": 0.05, "all methods": {"on_each_member's_sign": {"agree": 0, "disagree": 0, "too_close_to_tell": 2}, "on_each_pair's_order": {"agree": 0, "disagree": 0, "too_close_to_tell": 1}}, "HISS against HSE06": {"on_each_member's_sign": {"agree": 0, "disagree": 0, "too_close_to_tell": 2}, "on_each_pair's_order": {"agree": 0, "disagree": 0, "too_close_to_tell": 1}, "mean_difference": 0.045, "mean_absolute_difference_as_percent_of_the_mean_size": null, "mean_absolute_difference_in_changes_between_members_as_percent_of_their_mean_size": null}, "r²SCAN against HSE06": {"on_each_member's_sign": {"agree": 0, "disagree": 0, "too_close_to_tell": 2}, "on_each_pair's_order": {"agree": 0, "disagree": 0, "too_close_to_tell": 1}, "mean_difference": -0.04, "mean_absolute_difference_as_percent_of_the_mean_size": null, "mean_absolute_difference_in_changes_between_members_as_percent_of_their_mean_size": null}, "RPBE against HSE06": {"on_each_member's_sign": {"agree": 0, "disagree": 0, "too_close_to_tell": 2}, "on_each_pair's_order": {"agree": 0, "disagree": 0, "too_close_to_tell": 1}, "mean_difference": -0.05, "mean_absolute_difference_as_percent_of_the_mean_size": null, "mean_absolute_difference_in_changes_between_members_as_percent_of_their_mean_size": null}}}, {"quantity": "the reaction energy, in eV", "methods_and_checks": ["Plane-wave PAW DFT, with waves that fade out about a cutoff of 510 eV and end at 561, the one k-point (¼, ¼, ¼) and 0.01 eV of Gaussian smearing. A learned potential proposed each route, and r²SCAN and HSE06 each relaxed its ends and its elastic band, unless a member's note says otherwise. The other hybrids are single points on HSE06's path, and the other functionals on r²SCAN's. Each member has its own lowest route, so the partner atoms can differ, as well as what the series changes. A route has a start and an end. Each is this route's own local minimum, with the reactants or the products side by side, and their lowest form can lie well under it. Against 10 measured activation energies of H₂'s reaction with dangling bonds and of the H's loss, with zero-point terms, HSE06 was 0.35 eV off on average (16% of their size). That missed our marks, but beat predicting no change between like cases. The others' mean misses were: HISS 0.36 eV (17%), r²SCAN 0.39 eV (18%). At the Si and Ge of a channel, its barriers counted from H₂ in the gas were on average 0.33 eV too low (21%), and its energies to free an H atom 0.48 eV too high (18%). Some of the measured barriers count from H₂ dissolved in the oxide, which could move that first error by 0.1 eV (6%) either way. Those are all in Si, SiGe, SiC or SiO₂, and no other material's, passivant's or step's energy was checked."], "members": [{"member": "0%: a dangling bond on Si, backed by two Si and one O, with Si", "note": "In r²SCAN the end lies under 0.03 eV below the top, and so is hardly a minimum. In r²SCAN another route's end, with the products placed otherwise, lies 0.60 eV under this one's, so the barrier from there is that much higher.", "HSE06": 2.6, "HISS": 2.84, "r²SCAN": 2.63, "RPBE": 2.34}, {"member": "25%: a dangling bond on Si, backed by two Ge and one O, with Si₀.₇₅Ge₀.₂₅", "note": "In r²SCAN the end lies under 0.03 eV below the top, and so is hardly a minimum. In r²SCAN another route's end, with the products placed otherwise, lies 0.62 eV under this one's, so the barrier from there is that much higher.", "HSE06": 2.55, "HISS": 2.8, "r²SCAN": 2.59, "RPBE": 2.29}], "agreement": {"margin": 0.05, "all methods": {"on_each_member's_sign": {"agree": 2, "disagree": 0}, "on_each_pair's_order": {"agree": 0, "disagree": 0, "too_close_to_tell": 1}}, "HISS against HSE06": {"on_each_member's_sign": {"agree": 2, "disagree": 0}, "on_each_pair's_order": {"agree": 0, "disagree": 0, "too_close_to_tell": 1}, "mean_difference": 0.245, "mean_absolute_difference_as_percent_of_the_mean_size": 9.5, "mean_absolute_difference_in_changes_between_members_as_percent_of_their_mean_size": 20.0}, "r²SCAN against HSE06": {"on_each_member's_sign": {"agree": 2, "disagree": 0}, "on_each_pair's_order": {"agree": 0, "disagree": 0, "too_close_to_tell": 1}, "mean_difference": 0.035, "mean_absolute_difference_as_percent_of_the_mean_size": 1.4, "mean_absolute_difference_in_changes_between_members_as_percent_of_their_mean_size": 20.0}, "RPBE against HSE06": {"on_each_member's_sign": {"agree": 2, "disagree": 0}, "on_each_pair's_order": {"agree": 0, "disagree": 0, "too_close_to_tell": 1}, "mean_difference": -0.26, "mean_absolute_difference_as_percent_of_the_mean_size": 10.1, "mean_absolute_difference_in_changes_between_members_as_percent_of_their_mean_size": 0.0}}}, {"quantity": "the top's height over the separated reactants, with the site neutral, any molecule in the gas and any carrier at the band edge of the material that each member names, in eV", "methods_and_checks": ["Plane-wave PAW DFT, with waves that fade out about a cutoff of 510 eV and end at 561, the one k-point (¼, ¼, ¼) and 0.01 eV of Gaussian smearing. A learned potential proposed each route, and r²SCAN and HSE06 each relaxed its ends and its elastic band, unless a member's note says otherwise. The other hybrids are single points on HSE06's path, and the other functionals on r²SCAN's. Each member has its own lowest route, so the partner atoms can differ, as well as what the series changes. A route has a start and an end. Each is this route's own local minimum, with the reactants or the products side by side, and their lowest form can lie well under it. Against 10 measured activation energies of H₂'s reaction with dangling bonds and of the H's loss, with zero-point terms, HSE06 was 0.35 eV off on average (16% of their size). That missed our marks, but beat predicting no change between like cases. The others' mean misses were: HISS 0.36 eV (17%), r²SCAN 0.39 eV (18%). At the Si and Ge of a channel, its barriers counted from H₂ in the gas were on average 0.33 eV too low (21%), and its energies to free an H atom 0.48 eV too high (18%). Some of the measured barriers count from H₂ dissolved in the oxide, which could move that first error by 0.1 eV (6%) either way. Those are all in Si, SiGe, SiC or SiO₂, and no other material's, passivant's or step's energy was checked."], "members": [{"member": "0%: a dangling bond on Si, backed by two Si and one O, with Si", "note": "In r²SCAN the end lies under 0.03 eV below the top, and so is hardly a minimum. In r²SCAN another route's end, with the products placed otherwise, lies 0.60 eV under this one's, so the barrier from there is that much higher.", "HSE06": 2.64, "HISS": 2.93, "r²SCAN": 2.64, "RPBE": 2.34}, {"member": "25%: a dangling bond on Si, backed by two Ge and one O, with Si₀.₇₅Ge₀.₂₅", "note": "In r²SCAN the end lies under 0.03 eV below the top, and so is hardly a minimum. In r²SCAN another route's end, with the products placed otherwise, lies 0.62 eV under this one's, so the barrier from there is that much higher.", "HSE06": 2.6, "HISS": 2.9, "r²SCAN": 2.6, "RPBE": 2.29}], "agreement": {"margin": 0.05, "all methods": {"on_each_member's_sign": {"agree": 2, "disagree": 0}, "on_each_pair's_order": {"agree": 0, "disagree": 0, "too_close_to_tell": 1}}, "HISS against HSE06": {"on_each_member's_sign": {"agree": 2, "disagree": 0}, "on_each_pair's_order": {"agree": 0, "disagree": 0, "too_close_to_tell": 1}, "mean_difference": 0.295, "mean_absolute_difference_as_percent_of_the_mean_size": 11.3, "mean_absolute_difference_in_changes_between_members_as_percent_of_their_mean_size": null}, "r²SCAN against HSE06": {"on_each_member's_sign": {"agree": 2, "disagree": 0}, "on_each_pair's_order": {"agree": 0, "disagree": 0, "too_close_to_tell": 1}, "mean_difference": 0.0, "mean_absolute_difference_as_percent_of_the_mean_size": 0.0, "mean_absolute_difference_in_changes_between_members_as_percent_of_their_mean_size": null}, "RPBE against HSE06": {"on_each_member's_sign": {"agree": 2, "disagree": 0}, "on_each_pair's_order": {"agree": 0, "disagree": 0, "too_close_to_tell": 1}, "mean_difference": -0.305, "mean_absolute_difference_as_percent_of_the_mean_size": 11.6, "mean_absolute_difference_in_changes_between_members_as_percent_of_their_mean_size": null}}}]}